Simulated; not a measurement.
{"material": "amorphous Si₆₈Li₂₁Y₁₁ oxide", "family": "silicate glasses and oxynitrides", "design": {"base": "Si", "second": "Y", "second_percent": 11, "third": "Li", "third_percent": 21, "fourth": null, "fourth_percent": 0, "nitrogen": 0}, "nominal_atomic_percent": {"Li": 7.98, "O": 61.98, "Si": 25.86, "Y": 4.18}, "method": "One cell of this glass, which learned potentials quenched from the melt and DFT then relaxed. One cell's values scatter about the glass's. Springs kept the hot anions from pairing. So fast a quench leaves more disorder than a real glass has, and the composition may really crystallise or unmix. VASP then calculated the cells in r²SCAN+rVV10 at one k-point, without spin. A learned potential proposes how the ions follow a strain or a field, and directions in which it slides are pinned. That can leave one cell's modulus a fifth too high. The moduli are Voigt's averages, an upper bound. Neighbours are counted within 1.32 times the cation's usual distance to its three nearest anions, and their means are over the cations. The mean bond length averages each kind of bond's median. The formation energy is from the elements' crystals and molecules, with no correction. The electrons' responses are plain r²SCAN's. The spectrum is of independent electrons on a finer mesh, with the empty bands raised by HSE06's shift. Tauc's line is fitted where α is 30,000 to 200,000 per cm, and no gap is given where it ends well below the cells' lowest transitions. The index is at 633 nm, from ε∞ in a finite field, with that spectrum's dispersion.", "check_against_measurements": {"summary": "Against measurements on dense films and bulk glasses of oxides and oxynitrides, this method's mean error, and its root-mean-square error in a change, were: density 1% low and 5% (45 cases); Young's modulus 18% low and 21% (29 cases); index 1% high and 3% (34 cases); dielectric constant κ 3% low and 37% (76 cases); Tauc gap 13% low and 23% (31 cases, and 1 with no value). Over amorphous materials of all sorts, they were 1% high and 2% for 50 bond lengths, and 1% high and 13% for 53 coordination numbers. No formation energy or thermal conductivity was compared.", "properties": {"density": {"bar": "met", "least_change_taken_as_resolved": "12%"}, "Young's modulus": {"bar": "missed, with an error in a change of 21% (23% among films), against a bar of 11% and 64% for predicting no change", "least_change_taken_as_resolved": "26%"}, "refractive index": {"bar": "missed, with an error in a change of 4.1% among films, against a bar of 3.5% and 19% for predicting no change", "least_change_taken_as_resolved": "7%"}, "dielectric constant κ": {"bar": "missed, with an error in a change of 37% (45% among films), against a bar of 15% and 90% for predicting no change", "least_change_taken_as_resolved": "57%"}, "Tauc gap": {"bar": "missed, with an error in a change of 23%, against a bar of 9% and 39% for predicting no change", "least_change_taken_as_resolved": "26%"}, "mean bond length": {"bar": "missed, with an error in a change of 2.7% among films, against a bar of 2% and 22% for predicting no change", "least_change_taken_as_resolved": "4%"}, "mean coordination number": {"bar": "missed, with an error in a change of 13% (15% among films), against a bar of 10% and 69% for predicting no change", "least_change_taken_as_resolved": "17%"}}}, "atoms_in_the_cell": {"Li": 7, "O": 61, "Si": 25, "Y": 5}, "density_g_per_cm3": 2.638, "youngs_modulus_gpa": 51.008, "mean_coordination": 4.027, "mean_bond_length_angstrom": 1.772, "formation_energy_ev_per_atom": -3.019, "bulk_modulus_gpa": 28.111, "shear_modulus_gpa": 21.297, "failures": [], "structure_from_the_learned_potential": {"cubic_cell_side_angstrom": 11.15, "positions_angstrom": {"Li": [[6.202, 7.436, 5.706], [3.799, 6.276, 4.35], [0.139, 9.429, 7.761], [5.845, 9.545, 0.819], [7.921, 8.661, 10.029], [1.212, 1.06, 8.598], [8.475, 7.953, 1.32]], "O": [[2.978, 10.999, 4.591], [10.961, 3.644, 7.227], [2.792, 8.161, 10.575], [4.499, 1.343, 8.357], [10.107, 11.003, 0.581], [7.736, 9.624, 0.546], [1.856, 1.245, 6.604], [10.071, 5.474, 4.934], [5.506, 6.96, 4.148], [3.018, 7.861, 4.821], [7.723, 1.095, 0.617], [5.426, 3.98, 3.418], [6.155, 4.568, 8.398], [7.954, 4.977, 3.497], [9.65, 7.569, 6.498], [9.252, 6.048, 8.54], [10.406, 4.017, 2.868], [7.321, 3.233, 10.225], [3.94, 0.931, 2.441], [6.216, 10.559, 7.919], [9.553, 2.951, 0.622], [9.641, 2.032, 5.51], [11.135, 7.821, 4.429], [4.301, 10.079, 9.614], [9.767, 1.546, 2.914], [5.776, 5.379, 10.872], [5.617, 11.051, 4.276], [1.35, 7.519, 2.251], [11.015, 11.023, 8.614], [7.501, 2.446, 3.992], [2.489, 1.63, 10.001], [4.282, 2.103, 4.9], [10.33, 8.995, 2.164], [3.682, 10.404, 7.043], [0.825, 2.338, 1.616], [3.357, 4.511, 5.081], [9.3, 1.849, 8.164], [4.141, 7.771, 8.272], [1.401, 10.42, 1.554], [6.489, 6.992, 1.7], [8.274, 3.816, 6.863], [1.342, 9.755, 6.333], [7.769, 8.375, 8.086], [5.457, 8.002, 10.645], [7.296, 6.215, 6.722], [0.239, 8.829, 10.911], [8.796, 10.62, 7.168], [4.656, 8.784, 2.258], [0.978, 7.839, 8.603], [7.114, 3.441, 1.573], [5.842, 4.079, 5.927], [7.027, 8.995, 3.26], [0.877, 6.2, 10.51], [0.866, 6.238, 6.491], [2.812, 3.49, 8.131], [6.966, 9.312, 5.775], [4.624, 3.226, 10.112], [9.85, 6.549, 2.523], [7.942, 7.027, 10.771], [8.547, 10.933, 9.65], [8.256, 11.134, 4.353]], "Si": [[1.245, 7.738, 10.232], [9.539, 5.234, 3.424], [7.442, 9.765, 7.264], [10.766, 6.779, 5.601], [5.835, 7.866, 2.906], [9.564, 2.856, 6.932], [8.807, 1.5, 4.209], [6.467, 6.798, 0.078], [2.379, 10.949, 6.158], [5.977, 4.102, 9.926], [11.029, 7.661, 2.802], [4.26, 0.743, 3.984], [6.968, 10.166, 4.357], [4.161, 8.41, 9.729], [9.509, 0.267, 8.43], [3.57, 2.462, 9.132], [8.53, 10.924, 0.136], [4.71, 3.688, 4.845], [4.67, 10.899, 8.25], [11.145, 9.828, 1.006], [10.477, 2.675, 1.956], [6.991, 3.729, 3.133], [8.511, 7.002, 7.532], [7.962, 2.679, 0.441], [6.904, 4.627, 6.99]], "Y": [[2.701, 8.996, 3.099], [0.137, 5.595, 8.622], [2.508, 7.94, 6.831], [2.364, 1.136, 0.969], [1.84, 3.377, 6.284]]}}, "structure_relaxed_by_dft": {"cubic_cell_side_angstrom": 11.098, "positions_angstrom": {"Li": [[6.103, 7.377, 5.73], [3.711, 6.214, 4.287], [0.087, 9.357, 7.695], [5.779, 9.542, 0.872], [7.876, 8.699, 10.016], [1.189, 1.069, 8.541], [8.416, 7.958, 1.412]], "O": [[2.967, 10.938, 4.56], [10.885, 3.615, 7.191], [2.796, 8.141, 10.55], [4.471, 1.376, 8.291], [10.05, 10.993, 0.586], [7.67, 9.623, 0.631], [1.839, 1.265, 6.561], [10.039, 5.433, 4.926], [5.461, 6.843, 4.151], [3.004, 7.818, 4.808], [7.662, 1.146, 0.608], [5.376, 3.897, 3.296], [6.059, 4.499, 8.284], [7.862, 4.981, 3.585], [9.637, 7.518, 6.528], [9.202, 5.958, 8.537], [10.261, 4.03, 2.794], [7.319, 3.256, 10.123], [3.972, 0.872, 2.401], [6.187, 10.521, 7.863], [9.589, 2.886, 0.534], [9.591, 1.981, 5.478], [11.091, 7.788, 4.447], [4.28, 10.067, 9.576], [9.762, 1.529, 2.877], [5.767, 5.395, 10.739], [5.607, 10.914, 4.251], [1.321, 7.49, 2.245], [10.967, 10.944, 8.604], [7.471, 2.405, 3.913], [2.442, 1.663, 9.925], [4.33, 2.047, 4.862], [10.287, 9.013, 2.202], [3.649, 10.363, 7.012], [0.889, 2.398, 1.669], [3.292, 4.43, 4.951], [9.236, 1.823, 8.142], [4.147, 7.741, 8.243], [1.406, 10.424, 1.558], [6.432, 6.884, 1.698], [8.197, 3.755, 6.784], [1.313, 9.71, 6.286], [7.729, 8.317, 8.088], [5.465, 8.013, 10.613], [7.269, 6.182, 6.694], [0.24, 8.806, 10.889], [8.769, 10.544, 7.141], [4.636, 8.708, 2.286], [0.979, 7.802, 8.583], [7.222, 3.55, 1.53], [5.795, 4.106, 5.802], [7.032, 8.851, 3.257], [0.889, 6.171, 10.503], [0.898, 6.17, 6.478], [2.792, 3.54, 8.074], [6.954, 9.214, 5.756], [4.601, 3.219, 10.078], [9.739, 6.578, 2.556], [7.955, 7.05, 10.757], [8.483, 10.843, 9.628], [8.241, 11.038, 4.297]], "Si": [[1.247, 7.711, 10.217], [9.442, 5.238, 3.43], [7.412, 9.694, 7.242], [10.737, 6.726, 5.607], [5.802, 7.754, 2.913], [9.497, 2.816, 6.893], [8.779, 1.465, 4.158], [6.467, 6.784, 0.072], [2.349, 10.908, 6.118], [5.951, 4.091, 9.833], [10.955, 7.653, 2.821], [4.277, 0.692, 3.954], [6.97, 10.049, 4.329], [4.163, 8.395, 9.699], [9.46, 0.242, 8.416], [3.539, 2.494, 9.07], [8.466, 10.905, 0.172], [4.676, 3.645, 4.74], [4.646, 10.876, 8.203], [11.092, 9.826, 1.021], [10.452, 2.674, 1.923], [6.968, 3.722, 3.094], [8.477, 6.941, 7.54], [7.977, 2.714, 0.388], [6.848, 4.595, 6.9]], "Y": [[2.677, 8.966, 3.097], [0.159, 5.537, 8.628], [2.504, 7.912, 6.817], [2.396, 1.177, 0.954], [1.799, 3.396, 6.226]]}}, "run_times": ["melt and quench on the learned potential PET-MAD-S 1.6, 6 runs (97 to 100 atoms): 6,962 to 7,496 s each on 4 vCPUs (AMD EPYC).", "r²SCAN+rVV10 relaxation in VASP, 6 runs (97 to 100 atoms): 300 to 1,034 s each on 16 vCPUs (AMD EPYC, Intel Xeon).", "r²SCAN response to a field in VASP, 4 runs (100 atoms): 762 to 1,890 s each on 16 vCPUs (AMD EPYC, Intel Xeon).", "r²SCAN+rVV10 force constants in VASP, 4 runs (100 atoms): 410 to 796 s each on 16 vCPUs (Intel Xeon).", "r²SCAN+rVV10 elastic constants in VASP, 6 runs (97 to 100 atoms): 619 to 1,078 s each on 16 vCPUs (Intel Xeon).", "HSE06 levels in VASP, 4 runs (100 atoms): 94 to 136 s each on 16 vCPUs (AMD EPYC, Intel Xeon).", "r²SCAN optical spectrum in VASP, 4 runs (100 atoms): 370 to 828 s each on 16 vCPUs (AMD EPYC, Intel Xeon)."]}